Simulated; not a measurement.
{"step": "N2H4* → NH2NH* + H*", "face": "Ir(211)", "about": "Part of a network of reactions for the thermal atomic layer deposition of Ir on itself. The slab was cut from the crystal at rev-vdW-DF2's lattice (a = 3.859 Å), and is 8.5 Å thick, with its lowest 50% of atoms held. It has (111) terraces three atoms wide, between (100) steps. In rev-vdW-DF2's tests of this slab with Cl, CO and an adatom, a finer k-mesh than the energies' moved an energy of adsorption by up to 0.008 eV (0.4%), a wider cell (where the site was the same) by 0.009 eV (0.5%), and more held layers by 0.02 eV (1.2%), where the percentages are of those energies' mean size.", "method": "Plane-wave PAW DFT in our DFT code. rev-vdW-DF2 made the structures and vibrations, from starts that learned potentials proposed, and r²SCAN+rVV10, optB88-vdW and RPBE are single points on those structures. optB88-vdW is close kin to rev-vdW-DF2, so their agreement shows little, and RPBE has no dispersion, so it binds large fragments too weakly. A star marks what is adsorbed. Each fragment is alone in its cell on a clean face, where a film that grows is crowded and rough. Energies are electronic, with no zero-point energy unless they say so. The slab is Ir72, with its lowest 36 atoms held, in a cell of 1.09 nm² by 25 Å, with a dipole correction. Its k-mesh is 2×2 shifted for structures and 3×3 shifted for energies, which are extrapolated from a Gaussian smearing of 0.2 eV. Each energy had a search for lower electronic states. rev-vdW-DF2's also tested for a magnet, and the other methods have spin only where it found one. Wavenumbers are with the slab held still, so by the reduced mass the stretch of a bond to one of its atoms is too low, by up to about half where that atom is much the lighter. Reactants and products are each at their lowest found, and apart, from runs that aren't among those timed here. Free molecules and solids were relaxed in rev-vdW-DF2 too, in cells and meshes of their own, and each method has one cutoff for them and the slab. Atoms count as bonded within 1.22 times the sum of their covalent radii plus 0.1 Å, and hollows of different stacking aren't told apart.", "search": "The learned potential PET-MAD began 18 scans and 40 guesses with the bonds half made, and refined the lowest, which it also tried at 24 other places. Another learned potential climbed from 32 copies of the lowest tops. DFT tried 2 of the lowest paths, and a lower one may exist. Moves between sites and conformers are taken to be faster than the step. One calculator jumped between all these structures, which is the likely cause of any warning on its trajectory's energy.", "known_errors": ["Against 15 barriers of small molecules on Ru, Rh, Ir and NiAl, derived from measurements (three are those of functionals that match molecular beams, one of them RPBE), the mean absolute error was 0.41 eV (46% of the mean size) in rev-vdW-DF2, 0.50 (55%) in r²SCAN+rVV10, 0.35 (39%) in optB88-vdW and 0.16 (18%) in RPBE. On average rev-vdW-DF2 put the 7 from the gas 0.56 eV (77%) too low, the 5 splittings on the surface 0.29 eV (31%) too low and the 3 recombinations 0.28 eV (22%) too high. In rev-vdW-DF2, 29 differences between them of over 0.2 eV (0.87 on average) were 58% off, and 86% had the right sign. So rev-vdW-DF2 missed our pass mark (0.2 eV and 25%, with differences under 50% off and 85% right in sign). RPBE met it. Trends between faces are barely tested. No measured case had a halogen, a precursor or a large ligand, or was on Mo or a silicide.", "A random 162 steps were searched again on PET-MAD alone, about three times as hard and from another seed. In rev-vdW-DF2 its top was over 0.1 eV lower (about 14% of a typical barrier) in 24, and that much higher in 11. Only 10 of the lower ones were converged saddles that lead to the products, and those were at most 0.5 eV lower.", "As a test of the program alone, VASP made r²SCAN+rVV10 single points on the same structures for 1099 steps of smaller fragments without spin. Its barriers differed from our DFT code's by a mean 0.004 eV (0.6% of their mean size), and by at most 0.03."], "outcome": "The top is a saddle that was converged on DFT's forces, with a negative curvature along its mode. DFT relaxations from its two sides gave the structures before and after it. Those could stop at 0.05 eV/Å, so either may be a shelf and no true minimum.", "top_above_the_reactants_eV": {"rev-vdW-DF2": 0.66, "r²SCAN+rVV10": 0.7, "optB88-vdW": 0.7, "RPBE": 0.75, "range": "0.09 eV, 13% of their mean size (0.04 eV without RPBE)"}, "top_above_the_free_molecule_eV": {"rev-vdW-DF2": -1.42, "r²SCAN+rVV10": -1.64, "optB88-vdW": -1.31, "RPBE": -0.48, "range": "1.16 eV, 96% of their mean size (0.33 eV without RPBE)", "signs": "agree"}, "reaction_energy_eV": {"rev-vdW-DF2": -0.53, "r²SCAN+rVV10": -0.63, "optB88-vdW": -0.48, "RPBE": -0.38, "range": "0.25 eV, 50% of their mean size (0.15 eV without RPBE)", "signs": "agree"}, "rates": {"about": "By transition-state theory, at kT/h over the highest in free energy of the top and the two sides, with no tunnelling, diffusion or count of equivalent paths. Where two fragments meet, a constant is per site, and is to be multiplied by both coverages. The adsorbate's atoms vibrate harmonically on a rigid slab, with imaginary modes and those under 50 cm⁻¹ raised to that, which understates the entropy of what is loosely bound.", "°C": [200, 300, 400], "forward": {"rev-vdW-DF2_zero_point_change_to_the_top_eV": -0.22, "rev-vdW-DF2_prefactor_over_the_top_at_300_°C_per_s": "2.9e+12", "log10_rate_constant_per_s": {"rev-vdW-DF2": [7.8, 8.6, 9.3], "r²SCAN+rVV10": [7.4, 8.3, 9.0], "optB88-vdW": [7.3, 8.3, 9.0], "RPBE": [6.7, 7.8, 8.6], "range": [1.1, 0.8, 0.7], "range_without_RPBE": [0.5, 0.3, 0.3]}}, "backward": {"rev-vdW-DF2_zero_point_change_to_the_top_eV": -0.07, "rev-vdW-DF2_prefactor_over_the_top_at_300_°C_per_s": "1.9e+13", "log10_rate_constant_per_s": {"rev-vdW-DF2": [1.3, 3.5, 5.0], "r²SCAN+rVV10": [-0.2, 2.2, 3.9], "optB88-vdW": [1.4, 3.6, 5.1], "RPBE": [1.9, 3.9, 5.4], "range": [2.1, 1.7, 1.5], "range_without_RPBE": [1.6, 1.4, 1.2]}}, "from_the_gas": {"about": "Of an ideal gas that is trapped at every collision, and then either leaves or takes this step, on 15 sites a nm².", "collisions_per_site_and_s_at_10_Pa": [14000.0, 13000.0, 12000.0], "log10_chance_per_collision": {"rev-vdW-DF2": [0.0, 0.0, 0.0], "r²SCAN+rVV10": [0.0, 0.0, 0.0], "optB88-vdW": [0.0, 0.0, 0.0], "RPBE": [0.0, -0.1, -0.2], "range": [0.0, 0.1, 0.2], "range_without_RPBE": [0.0, 0.0, 0.0]}}}, "in_rev-vdW-DF2": {"apart": {"N2H4*": "N to 1 Ir (×2)", "H*": "H to 2 Ir", "NH2NH*": "N to 2 Ir; N to 1 Ir"}, "along_the_path": {"before": {"eV_against_the_top_on_the_structures_mesh": -0.66, "parting_N4–H6_Å": 1.04, "bonded": "N to 1 Ir (×2)"}, "top": {"eV_against_the_top_on_the_structures_mesh": 0.0, "parting_N4–H6_Å": 1.5, "bonded": "N to 1 Ir (×2); H to 1 Ir"}, "after": {"eV_against_the_top_on_the_structures_mesh": -0.57, "parting_N4–H6_Å": 2.79, "bonded": "N to 1 Ir (×2); H to 1 Ir"}}, "at_the_top": {"bonds_to_the_slab_Å": {"N1–Ir(s)": [2.15], "N4–Ir(s)": [2.05], "H6–Ir(s)": [1.77]}, "own_bonds_Å": {"N1–H2": 1.03, "N1–H3": 1.03, "N1–N4": 1.44, "N4–H5": 1.03}, "bader_charge_e": 0.06, "bader_charges_e": {"N1": -0.66, "H2": 0.4, "H3": 0.4, "N4": -0.65, "H5": 0.38, "H6": 0.19}, "work_function_eV": {"clean": 5.53, "with_it": 4.37}, "d_band_centre_of_the_bonded_atoms_when_clean_eV": -2.01, "largest_move_of_a_slab_atom_Å": 0.08, "wavenumbers_cm-1": "1016i 131 212 279 403 438 535 599 833 903 1045 1064 1190 1285 1543 3256 3353 3365", "structure_Å": "N1 0.00 0.00 1.76; H2 -0.19 -0.55 2.60; H3 0.94 0.43 1.82; N4 -1.01 1.01 1.54; H5 -1.31 1.46 2.41; H6 -0.55 1.93 0.45; Ir(s) -0.11 -1.29 0.05; Ir(s) -2.30 0.43 0.05; Ir(s) -0.79 2.22 -1.28"}}, "notes": ["No barrier was sought between the gas and its adsorbed state."], "run_times": ["a search for a fragment's poses with the learned potential PET-MAD (78 atoms): 273 s on 16 vCPUs (Intel Xeon).", "a search for a step's saddles with the learned potential PET-MAD (78 atoms): 716 s on 16 vCPUs (Intel Xeon).", "rev-vdW-DF2 search for a saddle and its ends in our DFT code, with the learned potential PET-MAD choosing the steps (78 atoms): 627 s on 16 vCPUs (AMD EPYC).", "rev-vdW-DF2 relaxation of a slab in our DFT code (72 atoms): 37 s on 16 vCPUs (AMD EPYC).", "rev-vdW-DF2 single point on a slab in our DFT code, with a search for lower electronic states, 3 runs (72 to 78 atoms): 23 to 658 s each on 16 vCPUs (AMD EPYC).", "r²SCAN+rVV10 single point on a slab in our DFT code, with a search for lower electronic states, 2 runs (72 to 78 atoms): 120 to 148 s each on 16 vCPUs (AMD EPYC).", "optB88-vdW single point on a slab in our DFT code, with a search for lower electronic states, 2 runs (72 to 78 atoms): 48 to 190 s each on 16 vCPUs (AMD EPYC, Intel Xeon).", "RPBE single point on a slab in our DFT code, with a search for lower electronic states, 2 runs (72 to 78 atoms): 37 to 156 s each on 16 vCPUs (AMD EPYC, Intel Xeon).", "searches for saddles and their ends with a learned potential, and not DFT (78 atoms): 20 s on one shared H100.", "rev-vdW-DF2 force constants of an adsorbate by finite differences in our DFT code (78 atoms): 678 s on 16 vCPUs (AMD EPYC)."]}